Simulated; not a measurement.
{"material": "ZrAg on c-BN(001)", "family": "contacts to nitride semiconductors", "design": {"semiconductor": "c-BN", "face": "(001)", "contact": "ZrAg"}, "name": "ZrAg on c-BN(001)", "semiconductor": "c-BN", "semiconductor_face": "(001)", "contact": "ZrAg", "contact_structure": "relaxed from COD 1509569", "contact_space_group": "P4/nmm", "spin": "none, so any magnetic order is left out", "terminating_element": null, "segregated_element": null, "method": "Periodic cells of alternating semiconductor and contact, each with two interfaces and its own orientation of the contact, which takes the strain. The learned potential PET-MAD chose each cell's endings and arrangement. Our DFT code then relaxed all but the semiconductor's middle in r²SCAN (PAW, 480 eV). A barrier joins r²SCAN's Fermi level to the bulk's HSE06 band edges through the electrostatic potential in that middle, with spin–orbit coupling in the valence edge. It and the interface energy are means of the cell's two interfaces. The interface energy is against the bulk semiconductor and the strained contact, whose strain energy is the learned potential's, at the chemical potentials given, which are in the middle of any range that is left free, and against the pure element for any added atoms. That with no reservoir has each cell at the potentials that favour it least, of those that the two crystals allow. A relaxation has settled once its forces are under 0.12 eV/Å and the next step promises under 0.03 eV, or once they are under 0.35 eV/Å and two steps have gained under 0.03 eV.", "check_against_measurements": {"summary": "This method failed its comparison with measurements on such contacts. Against published electron barriers of 13 contacts on GaN and AlN, it was 1.16 eV off (root mean square), though studies of n-type and p-type layers differ by more than that among themselves. Within one study, the difference between two contacts was 1.00 eV off, which is worse than the 0.42 eV of predicting none. AlGaN₂, BN, most compounds and interface energies are unchecked. That comparison came before the search was made to favour stoichiometric faces, and a rerun of most of its cases was still worse than predicting none. The calculated gaps of GaN and AlN are 3.15 and 5.61 eV, against a measured 3.43 (Liu et al., MRS Proceedings) and 6.02 (Physical Review B 82, 075208, 2010). So these values are this method's, and aren't known to be a real contact's.", "properties": {}}, "notes": ["with one cell, the barrier is that of the arrangement found, and another search could give a different one", "every interface is clean and at 0 K; the search lets the outer 3 to 4 Å of each crystal mix, which for a reactive metal can take up most or all of the contact, as that may be only 11 Å thick", "the search is short and can miss the lowest arrangement, and the barriers have no image lowering or band bending", "the k-mesh is shifted to leave out the zone's centre, so states at a band's very edge aren't sampled; a negative barrier means that the Fermi level lies in the band, and its size is rough", "VASP supplied the band edges' small steps from the k-mesh to the true extrema, and the spin–orbit shift", "in choosing the cells, any more or less N than a stoichiometric face has was priced at whichever end of the semiconductor's range of chemical potentials favours it least"], "electron_barrier_eV": 3.14, "hole_barrier_eV": 2.64, "hse06_band_gap_eV": 5.78, "interface_energy_J_per_m2": 2.03, "interface_energy_with_no_reservoir_J_per_m2": 2.84, "values_are": "means over the cells", "cells_without_a_result": 0, "barrier_standard_error_eV": 0.27, "barrier_standard_error_is": "from the 0.27 eV by which such a contact's cells usually scatter", "chemical_potentials_against_the_elements_eV": {"B": -1.32, "N": -1.32, "Zr": -0.13, "Ag": -0.13}, "cells": [{"contact_face": "(001)", "contact_strains_percent": [3.9, 3.9], "area_angstrom2": 26.1, "formula": "Ag12B36N38Zr12", "electron_barrier_eV": 3.14, "hole_barrier_eV": 2.64, "interface_energy_J_per_m2": 2.03, "k_mesh": [6, 6, 1], "largest_force_eV_per_angstrom": 0.214, "relaxation_settled": true, "thickest_mixed_layer_angstrom": 0.0, "contact_atoms": 24, "contact_atoms_over_3.6_angstrom_from_the_semiconductors": 16, "structure_from_the_learned_potential": {"lattice_angstrom": [[5.11, 0.0, 0.0], [0.0, 5.11, 0.0], [-1.272, 1.283, 36.24]], "species": ["Ag", "Ag", "Ag", "Ag", "Zr", "Zr", "N", "N", "N", "B", "B", "B", "B", "N", "N", "N", "N", "B", "B", "B", "B", "N", "N", "N", "N", "B", "B", "B", "B", "N", "N", "N", "N", "B", "B", "B", "B", "N", "N", "N", "N", "B", "B", "B", "B", "N", "N", "N", "N", "B", "B", "B", "B", "N", "N", "N", "N", "B", "B", "B", "B", "N", "N", "N", "N", "B", "B", "B", "B", "N", "N", "N", "N", "B", "B", "B", "B", "N", "N", "N", "Zr", "Zr", "Ag", "Ag", "Ag", "Ag", "Zr", "Zr", "Zr", "Zr", "Ag", "Ag", "Ag", "Ag", "Zr", "Zr", "Zr", "Zr"], "cartesian_positions_angstrom": [[0.055, 1.24, -12.449], [2.507, 3.872, -12.448], [5.037, 3.777, -11.091], [2.633, 1.332, -11.092], [2.497, 3.847, -9.386], [0.059, 1.264, -9.388], [3.832, 5.11, -8.138], [1.277, 2.557, -8.119], [1.278, 5.112, -8.105], [2.558, 0.068, -7.26], [5.107, 5.045, -7.26], [2.399, 2.56, -7.148], [0.15, 2.553, -7.152], [2.553, 3.843, -6.312], [5.11, 1.267, -6.314], [2.567, 1.297, -6.311], [5.095, 3.814, -6.312], [3.842, 1.286, -5.408], [3.823, 3.823, -5.408], [1.276, 1.272, -5.392], [1.278, 3.837, -5.391], [3.832, 5.11, -4.517], [1.278, 2.554, -4.512], [1.276, 5.109, -4.508], [3.833, 2.554, -4.508], [2.558, 2.554, -3.602], [2.559, 0.001, -3.604], [5.109, 2.556, -3.603], [5.106, 0.0, -3.604], [2.555, 3.832, -2.71], [2.555, 1.278, -2.71], [5.11, 3.832, -2.71], [5.11, 1.278, -2.71], [3.832, 1.278, -1.807], [3.832, 3.832, -1.807], [1.278, 1.278, -1.807], [1.278, 3.832, -1.807], [3.832, 2.555, -0.903], [3.832, 5.11, -0.903], [1.278, 2.555, -0.903], [1.278, 5.11, -0.903], [0.0, 0.0, 0.0], [0.0, 2.555, 0.0], [2.555, 0.0, 0.0], [2.555, 2.555, 0.0], [0.0, 1.278, 0.903], [0.0, 3.832, 0.903], [2.555, 1.278, 0.903], [2.555, 3.832, 0.903], [1.278, 3.832, 1.807], [1.278, 1.278, 1.807], [3.832, 3.832, 1.807], [3.832, 1.278, 1.807], [1.278, 5.11, 2.71], [1.278, 2.555, 2.71], [3.832, 5.11, 2.71], [3.832, 2.555, 2.71], [2.557, 2.553, 3.604], [2.554, 0.002, 3.603], [0.0, 2.55, 3.605], [0.001, 0.003, 3.605], [2.556, 1.277, 4.509], [5.111, 3.831, 4.509], [2.556, 3.833, 4.512], [5.111, 1.276, 4.518], [1.274, 3.83, 5.393], [3.839, 3.831, 5.393], [3.825, 1.267, 5.409], [1.289, 1.286, 5.409], [3.815, 2.54, 6.312], [1.298, 0.012, 6.313], [3.845, 5.108, 6.314], [1.267, 2.556, 6.314], [2.56, 4.956, 7.152], [2.553, 2.706, 7.153], [5.045, 2.551, 7.261], [0.068, 0.002, 7.261], [5.111, 3.831, 8.105], [2.556, 3.831, 8.121], [5.112, 1.276, 8.139], [1.266, 2.614, 9.39], [3.856, 5.049, 9.394], [1.338, 0.073, 11.097], [3.786, 2.477, 11.099], [1.247, 2.608, 12.455], [3.879, 5.057, 12.458], [1.296, 0.015, 14.011], [3.829, 2.534, 14.012], [1.283, 2.563, 15.869], [3.845, -0.009, 15.869], [1.286, 0.013, 17.398], [3.841, 2.548, 17.398], [1.29, 2.567, 18.85], [3.837, -0.006, 18.85], [1.28, 0.007, 20.377], [3.847, 2.549, 20.377], [1.304, 2.569, 22.236], [3.825, -0.009, 22.236]]}, "structure_relaxed_in_r2scan": {"lattice_angstrom": [[5.11, 0.0, 0.0], [0.0, 5.11, 0.0], [-1.264, 1.271, 36.226]], "species": ["Ag", "Ag", "Ag", "Ag", "Zr", "Zr", "N", "N", "N", "B", "B", "B", "B", "N", "N", "N", "N", "B", "B", "B", "B", "N", "N", "N", "N", "B", "B", "B", "B", "N", "N", "N", "N", "B", "B", "B", "B", "N", "N", "N", "N", "B", "B", "B", "B", "N", "N", "N", "N", "B", "B", "B", "B", "N", "N", "N", "N", "B", "B", "B", "B", "N", "N", "N", "N", "B", "B", "B", "B", "N", "N", "N", "N", "B", "B", "B", "B", "N", "N", "N", "Zr", "Zr", "Ag", "Ag", "Ag", "Ag", "Zr", "Zr", "Zr", "Zr", "Ag", "Ag", "Ag", "Ag", "Zr", "Zr", "Zr", "Zr"], "cartesian_positions_angstrom": [[0.049, 1.241, -12.46], [2.495, 3.879, -12.461], [5.021, 3.783, -11.099], [2.632, 1.337, -11.099], [2.465, 3.867, -9.364], [0.076, 1.251, -9.363], [3.826, 5.114, -8.147], [1.27, 2.56, -8.136], [1.272, 5.114, -8.108], [2.551, 0.069, -7.256], [5.102, 5.046, -7.259], [2.431, 2.554, -7.163], [0.112, 2.557, -7.158], [2.55, 3.839, -6.317], [5.114, 1.27, -6.311], [2.563, 1.304, -6.315], [5.098, 3.814, -6.317], [3.842, 1.291, -5.421], [3.819, 3.834, -5.424], [1.275, 1.267, -5.402], [1.279, 3.835, -5.407], [3.838, 5.116, -4.519], [1.278, 2.553, -4.511], [1.278, 5.104, -4.507], [3.831, 2.564, -4.511], [2.556, 2.554, -3.609], [2.562, -0.0, -3.612], [5.108, 2.555, -3.61], [5.108, 0.001, -3.608], [2.555, 3.832, -2.71], [2.555, 1.278, -2.71], [5.11, 3.832, -2.71], [5.11, 1.278, -2.71], [3.832, 1.278, -1.807], [3.832, 3.832, -1.807], [1.278, 1.278, -1.807], [1.278, 3.832, -1.807], [3.832, 2.555, -0.903], [3.832, 5.11, -0.903], [1.278, 2.555, -0.903], [1.278, 5.11, -0.903], [0.0, 0.0, 0.0], [0.0, 2.555, 0.0], [2.555, 0.0, 0.0], [2.555, 2.555, 0.0], [0.0, 1.278, 0.903], [0.0, 3.832, 0.903], [2.555, 1.278, 0.903], [2.555, 3.832, 0.903], [1.278, 3.832, 1.807], [1.278, 1.278, 1.807], [3.832, 3.832, 1.807], [3.832, 1.278, 1.807], [1.278, 5.11, 2.71], [1.278, 2.555, 2.71], [3.832, 5.11, 2.71], [3.832, 2.555, 2.71], [2.556, 2.547, 3.613], [2.554, -0.004, 3.611], [-0.0, 2.55, 3.612], [0.0, 0.001, 3.612], [2.555, 1.27, 4.513], [5.113, 3.83, 4.513], [2.554, 3.827, 4.513], [5.11, 1.276, 4.52], [1.274, 3.827, 5.412], [3.838, 3.824, 5.407], [3.828, 1.261, 5.424], [1.284, 1.282, 5.424], [3.812, 2.536, 6.324], [1.302, 0.007, 6.325], [3.848, 5.098, 6.316], [1.269, 2.552, 6.32], [2.56, 4.988, 7.163], [2.558, 2.666, 7.166], [5.043, 2.549, 7.265], [0.07, 0.003, 7.266], [5.111, 3.83, 8.112], [2.559, 3.829, 8.139], [5.11, 1.277, 8.155], [1.249, 2.637, 9.369], [3.865, 5.024, 9.37], [1.335, 0.082, 11.107], [3.784, 2.469, 11.107], [1.244, 2.61, 12.468], [3.877, 5.052, 12.469], [1.292, 0.018, 14.048], [3.831, 2.534, 14.048], [1.281, 2.566, 15.873], [3.843, -0.014, 15.873], [1.286, 0.013, 17.386], [3.839, 2.539, 17.386], [1.293, 2.567, 18.85], [3.834, -0.015, 18.85], [1.278, 0.008, 20.362], [3.849, 2.544, 20.362], [1.303, 2.566, 22.187], [3.823, -0.014, 22.188]]}}], "notes_on_the_results": {"notes": ["the search could add or remove atoms at the chemical potentials given, as if from a reservoir, and the interface energy includes what that gained; had the two crystals been their only source, with pure elements left over, the same cells would give 2.84 J/m², or less if those elements reacted in turn"]}, "run_times": ["structure search with the learned potential PET-MAD (98 atoms): 793 s on 16 vCPUs (AMD EPYC).", "r²SCAN relaxation in our DFT code (98 atoms): 173 s on 16 vCPUs (AMD EPYC).", "r²SCAN single point in our DFT code (98 atoms): 261 s on 16 vCPUs (AMD EPYC)."]}